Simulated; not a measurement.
{"material": "amorphous SiO₂/largely crystalline HfO₂ with an oxide layer of Ho", "family": "dipole layers between amorphous silica and largely crystalline hafnia", "design": {"dopant": "Ho", "codopant": null, "share": 50}, "added_cations_1e14_per_cm2": {"Ho": 7.26}, "method": "Learned potentials made this structure. NEP89 quenched the two films, and PET-MAD relaxed them, and then, with every mass set to 25 u, melted the middle of the stack at 5000 K, held it at 3200 K for 4.5 ps, cooled it to 1400 K in 9 ps and then to 100 K, and relaxed it. r²SCAN in our DFT code at 500 eV (PAW, Γ point, dipole correction) then relaxed it for up to 12 steps, towards 0.12 eV/Å. Atoms tagged 0 stayed where the potentials put them, and those tagged 2 moved as one body. The undoped stacks' and crystalline oxides' values were calculated beforehand in our DFT code, with the same PAW files. A threshold shift is the vacuum step of a blank, which is the same stack with a layer of HfO₂, less this stack's. The learned potential is poor for open 4f shells, so it melted Y in place of Ho, and only the DFT relaxation tells the two apart. There Ho is trivalent, with its 4f electrons held in the core, so their levels are left out of the gap.", "check_against_measurements": "This method missed its check: for six elements, differences between mean shifts were 0.32 V off, where 0.25 was allowed and predicting no change gives 0.44. That supports a large change's direction, and not its size. The other quantities are unchecked. No measured shift was compared for Ho.", "limits": "There is no silicon channel, gate metal or fixed charge, and the layer was put at the interface by hand. The potentials have no explicit long-range electrostatics. PET-MAD's energies favour large dipoles more than r²SCAN's do, so it probably exaggerates differences between layers. The slab's free faces can set its gap. The melt's height is fixed by an assumed volume for each oxide, which the added thickness mostly repeats.", "note": "This is one small glass. Its step scatters from glass to glass by 0.6 to 1.2 V, depending on the layer, so only the mean of many is a prediction. A state's shares are as our DFT code divides it among the atoms, and another division would give other shares.", "caution": "Some of these results are doubtful; see the notes after them.", "zero_of_the_shifts": "The blank only adds HfO₂ to HfO₂, which should shift nothing, yet its vacuum step lies 0.26 ± 0.05 V from that of the stack with no layer, for an unknown cause. So the zero of these shifts is unsure by about that much, and those from the blank were mostly more negative than the measured ones.", "threshold_shift_of_all_cells_V": {"mean": -0.288, "standard_error": 0.065, "cells": 128, "mean_from_the_stack_with_no_layer": -0.023}, "r2SCAN": {"vacuum_step_hafnia_less_silica_eV": -1.347, "slab_gap_eV": 4.306, "highest_filled_state_shares": {"O": 0.94, "Si": 0.0, "Hf": 0.01, "Ho": 0.05}, "lowest_empty_state_shares": {"O": 0.39, "Si": 0.0, "Hf": 0.61, "Ho": 0.0}, "threshold_shift_V": -0.068, "largest_force_left_eV_per_angstrom": 0.067, "dopants": {"Ho": {"effective_coordination_number": 5.02, "oxygen_bond_angstrom": 2.23, "share_of_its_oxygens_on_Si": 0.5, "share_of_its_oxygens_on_Hf": 0.54}}, "Si_O_Si_bridges": 41, "oxygens_on_one_Si": 14, "O_O_bonds": 0}, "structure_from_the_learned_potentials": {"cell_angstrom": [10.5, 10.5, 29.0], "elements": "O O O O O Si Si O Si Si Si O Si Si O O O Si O Si Si O O Si Si Si O O O O O Si O O O O O O O O Si O O O Si O O O O O O O O Si O O O Si Si O Si Si Si O Si O Si O O O O O Hf O O O Hf O Hf O O O O O O O Hf O O O Hf Hf O O O O Hf O O O O O O Hf Hf O Hf O Hf O O Hf O O Hf Hf O O Hf O Hf O Hf O Hf O Hf O O Hf O Hf O O Hf O O O O O O O Hf Hf O O Ho O O O Ho Ho Ho Ho O Ho Ho Ho O O O O O O", "tags": "10101100000011110010110100110001001100111010000101011100101101001011011021122222121211221221222121211111111222211122211221121112221212122121121111111111111111111111", "positions_angstrom": [[0.399, 8.682, 11.616], [6.463, 9.793, 5.153], [8.684, 6.19, 12.145], [7.145, 3.904, 5.534], [4.735, 8.937, 16.228], [9.318, 0.802, 8.904], [5.062, 9.721, 5.991], [4.737, 3.018, 6.077], [2.286, 0.317, 6.071], [1.471, 7.931, 7.34], [6.609, 5.971, 8.426], [3.157, 4.156, 7.807], [3.436, 6.393, 11.174], [0.562, 3.288, 15.317], [1.178, 8.119, 8.962], [9.296, 4.729, 10.106], [5.326, 6.929, 8.052], [5.747, 4.28, 6.269], [2.338, 6.645, 12.277], [3.699, 2.698, 7.267], [0.043, 8.556, 10.044], [2.756, 5.585, 9.935], [3.79, 0.089, 5.435], [5.752, 6.575, 13.002], [8.681, 3.822, 6.102], [6.807, 9.943, 8.42], [9.891, 10.002, 9.657], [4.22, 7.748, 10.643], [4.597, 8.189, 5.881], [6.177, 4.528, 7.82], [0.676, 4.201, 8.446], [3.978, 2.187, 10.06], [8.748, 3.639, 7.722], [8.982, 10.395, 5.214], [2.125, 2.839, 15.3], [7.032, 5.988, 9.983], [1.889, 9.407, 6.782], [8.011, 6.479, 7.705], [9.754, 2.185, 9.634], [7.675, 0.731, 8.904], [2.202, 4.293, 9.096], [4.516, 2.015, 8.486], [6.614, 5.448, 13.732], [9.978, 0.842, 7.43], [9.97, 1.032, 5.814], [5.452, 10.163, 7.53], [8.366, 7.775, 5.391], [2.527, 2.997, 10.01], [2.732, 6.909, 7.087], [2.843, 9.981, 13.228], [0.962, 0.732, 5.206], [2.87, 7.041, 15.389], [3.513, 0.838, 10.871], [3.933, 0.278, 12.356], [9.45, 2.54, 5.455], [2.49, 1.681, 6.944], [6.51, 7.685, 12.02], [7.912, 9.303, 5.732], [5.543, 8.613, 11.019], [6.432, 9.063, 9.739], [9.066, 6.73, 6.446], [8.584, 6.099, 10.559], [4.341, 6.862, 6.742], [4.889, 5.607, 5.837], [4.432, 7.465, 15.597], [9.337, 5.275, 5.764], [9.742, 3.673, 8.988], [5.234, 9.857, 11.97], [0.046, 7.358, 6.776], [0.61, 4.92, 15.643], [9.274, 7.489, 10.015], [7.828, 9.237, 7.366], [9.545, 9.356, 22.307], [10.268, 2.256, 16.302], [1.506, 5.82, 19.728], [0.158, 0.606, 22.028], [6.876, 7.605, 23.398], [5.725, 2.356, 23.837], [4.286, 2.354, 22.318], [2.917, 9.347, 23.78], [9.021, 9.368, 20.154], [0.473, 5.856, 23.843], [9.186, 7.751, 18.125], [5.726, 5.859, 23.837], [3.909, 0.771, 17.953], [9.325, 2.32, 20.162], [6.877, 4.106, 23.403], [2.916, 5.85, 23.791], [1.497, 2.36, 19.917], [0.158, 4.104, 22.031], [9.542, 2.356, 22.31], [2.472, 7.589, 19.697], [2.88, 0.604, 21.832], [5.405, 4.104, 22.021], [2.916, 2.346, 23.796], [1.221, 7.833, 18.056], [9.544, 5.856, 22.306], [6.788, 5.821, 19.955], [0.473, 2.353, 23.847], [5.01, 7.522, 14.067], [9.303, 3.964, 18.232], [6.499, 4.256, 18.011], [6.356, 7.919, 18.657], [5.35, 2.32, 18.48], [0.022, 9.369, 18.582], [6.354, 0.281, 18.662], [6.44, 4.28, 15.837], [5.407, 7.602, 22.012], [4.288, 5.852, 22.317], [2.883, 7.592, 21.832], [8.164, 2.359, 23.775], [8.037, 7.477, 19.712], [5.772, 2.261, 16.511], [4.034, 5.787, 20.197], [1.625, 7.601, 23.417], [1.623, 4.101, 23.423], [8.133, 4.106, 21.818], [3.869, 7.487, 18.272], [5.287, 5.971, 18.603], [8.133, 0.61, 21.818], [6.874, 0.606, 23.401], [1.37, 9.373, 20.098], [2.606, 0.634, 19.666], [8.164, 9.356, 23.768], [2.612, 4.1, 19.658], [4.026, 2.334, 20.117], [7.998, 0.738, 19.724], [2.88, 4.093, 21.839], [0.474, 9.353, 23.844], [4.29, 9.352, 22.309], [8.16, 5.188, 15.951], [1.625, 0.602, 23.419], [1.228, 0.506, 18.14], [0.161, 7.606, 22.023], [7.967, 4.151, 19.664], [5.725, 9.356, 23.831], [8.165, 5.86, 23.77], [9.219, 0.594, 18.17], [8.135, 7.604, 21.816], [6.822, 2.453, 19.851], [9.289, 5.864, 20.106], [5.403, 0.606, 22.016], [0.075, 2.327, 18.386], [4.969, 9.341, 18.21], [5.105, 2.952, 10.879], [5.139, 6.134, 16.381], [8.684, 1.6, 14.765], [4.713, 5.675, 12.04], [10.11, 3.212, 13.994], [10.118, 7.483, 14.098], [5.486, 3.499, 12.874], [1.675, 8.119, 13.556], [2.907, 4.862, 16.132], [10.484, 5.844, 17.983], [4.5, 1.489, 13.323], [9.248, 5.411, 14.154], [3.968, 1.655, 15.413], [8.916, 8.529, 12.678], [4.492, 3.882, 14.897], [3.972, 9.436, 20.039], [7.13, 3.001, 14.325], [8.697, 10.343, 13.715], [4.006, 4.181, 18.106], [1.442, 3.948, 17.925]]}, "structure_after_r2SCAN": {"cell_angstrom": [10.5, 10.5, 29.0], "elements": "O O O O O Si Si O Si Si Si O Si Si O O O Si O Si Si O O Si Si Si O O O O O Si O O O O O O O O Si O O O Si O O O O O O O O Si O O O Si Si O Si Si Si O Si O Si O O O O O Hf O O O Hf O Hf O O O O O O O Hf O O O Hf Hf O O O O Hf O O O O O O Hf Hf O Hf O Hf O O Hf O O Hf Hf O O Hf O Hf O Hf O Hf O Hf O O Hf O Hf O O Hf O O O O O O O Hf Hf O O Ho O O O Ho Ho Ho Ho O Ho Ho Ho O O O O O O", "tags": "10101100000011110010110100110001001100111010000101011100101101001011011021122222121211221221222121211111111222211122211221121112221212122121121111111111111111111111", "positions_angstrom": [[0.318, 8.699, 11.575], [6.463, 9.793, 5.153], [8.609, 6.258, 12.095], [7.145, 3.904, 5.534], [4.462, 8.984, 16.036], [9.296, 0.821, 8.893], [5.062, 9.721, 5.991], [4.737, 3.018, 6.077], [2.286, 0.317, 6.071], [1.471, 7.931, 7.34], [6.609, 5.971, 8.426], [3.157, 4.156, 7.807], [3.336, 6.473, 11.106], [0.299, 3.404, 15.118], [1.173, 8.145, 8.954], [9.293, 4.738, 10.102], [5.326, 6.929, 8.052], [5.747, 4.28, 6.269], [2.227, 6.702, 12.197], [3.699, 2.698, 7.267], [0.002, 8.566, 10.0], [2.695, 5.644, 9.868], [3.79, 0.089, 5.435], [5.63, 6.609, 12.899], [8.681, 3.822, 6.102], [6.807, 9.943, 8.42], [9.834, 10.003, 9.634], [4.136, 7.825, 10.591], [4.597, 8.189, 5.881], [6.177, 4.528, 7.82], [0.676, 4.201, 8.446], [3.947, 2.178, 10.038], [8.748, 3.639, 7.722], [8.982, 10.395, 5.214], [1.856, 2.962, 15.093], [7.015, 5.982, 9.977], [1.889, 9.407, 6.782], [8.011, 6.479, 7.705], [9.742, 2.192, 9.639], [7.657, 0.753, 8.877], [2.194, 4.31, 9.082], [4.516, 2.015, 8.486], [6.474, 5.485, 13.645], [9.978, 0.842, 7.43], [9.97, 1.032, 5.814], [5.452, 10.163, 7.53], [8.366, 7.775, 5.391], [2.528, 3.037, 10.015], [2.732, 6.909, 7.087], [2.707, 10.004, 13.159], [0.962, 0.732, 5.206], [2.646, 7.07, 15.197], [3.422, 0.826, 10.801], [3.809, 0.301, 12.305], [9.45, 2.54, 5.455], [2.49, 1.681, 6.944], [6.422, 7.723, 11.965], [7.912, 9.303, 5.732], [5.462, 8.675, 10.992], [6.409, 9.102, 9.749], [9.066, 6.73, 6.446], [8.568, 6.11, 10.521], [4.341, 6.862, 6.742], [4.889, 5.607, 5.837], [4.197, 7.508, 15.424], [9.337, 5.275, 5.764], [9.741, 3.678, 8.988], [5.137, 9.903, 11.959], [0.046, 7.358, 6.776], [0.342, 5.026, 15.492], [9.254, 7.484, 9.942], [7.828, 9.237, 7.366], [9.094, 9.407, 22.073], [9.98, 2.334, 16.043], [1.084, 5.859, 19.462], [-0.293, 0.657, 21.794], [6.425, 7.657, 23.164], [5.274, 2.407, 23.603], [3.835, 2.405, 22.084], [2.466, 9.398, 23.546], [8.616, 9.42, 19.913], [0.022, 5.907, 23.609], [8.795, 7.778, 17.897], [5.275, 5.91, 23.603], [3.512, 0.827, 17.707], [8.916, 2.364, 19.937], [6.426, 4.158, 23.169], [2.465, 5.902, 23.557], [1.075, 2.394, 19.693], [-0.293, 4.155, 21.797], [9.091, 2.407, 22.076], [2.055, 7.631, 19.446], [2.429, 0.655, 21.598], [4.954, 4.155, 21.788], [2.466, 2.398, 23.562], [0.828, 7.876, 17.802], [9.093, 5.907, 22.072], [6.387, 5.881, 19.772], [0.022, 2.404, 23.613], [4.836, 7.547, 13.925], [8.929, 3.994, 18.021], [6.135, 4.319, 17.846], [5.954, 7.986, 18.479], [4.963, 2.368, 18.302], [-0.38, 9.407, 18.326], [5.931, 0.34, 18.505], [6.201, 4.355, 15.72], [4.956, 7.653, 21.778], [3.837, 5.903, 22.083], [2.432, 7.643, 21.598], [7.713, 2.411, 23.541], [7.644, 7.532, 19.48], [5.434, 2.325, 16.36], [3.597, 5.848, 19.973], [1.174, 7.652, 23.183], [1.172, 4.152, 23.189], [7.682, 4.157, 21.584], [3.476, 7.534, 18.038], [4.903, 6.039, 18.43], [7.682, 0.661, 21.584], [6.423, 0.658, 23.167], [0.94, 9.416, 19.851], [2.185, 0.677, 19.424], [7.713, 9.408, 23.534], [2.197, 4.144, 19.423], [3.599, 2.381, 19.889], [7.61, 0.79, 19.493], [2.43, 4.145, 21.605], [0.023, 9.405, 23.61], [3.839, 9.403, 22.075], [7.914, 5.294, 15.874], [1.174, 0.653, 23.185], [0.835, 0.543, 17.889], [-0.29, 7.658, 21.789], [7.578, 4.202, 19.444], [5.274, 9.407, 23.597], [7.714, 5.911, 23.536], [8.818, 0.656, 17.924], [7.684, 7.655, 21.582], [6.428, 2.506, 19.655], [8.882, 5.91, 19.867], [4.952, 0.657, 21.782], [-0.315, 2.37, 18.155], [4.578, 9.403, 18.007], [5.089, 2.906, 10.857], [4.889, 6.198, 16.227], [8.512, 1.719, 14.436], [4.606, 5.712, 11.929], [9.871, 3.391, 13.777], [9.938, 7.608, 14.04], [5.294, 3.555, 12.815], [1.514, 8.168, 13.465], [2.636, 4.933, 15.96], [10.08, 5.876, 17.756], [4.314, 1.55, 13.249], [9.038, 5.556, 14.104], [3.67, 1.75, 15.275], [8.813, 8.598, 12.55], [4.237, 3.97, 14.761], [3.54, 9.485, 19.809], [6.88, 3.034, 14.24], [8.562, 10.444, 13.441], [3.634, 4.252, 17.899], [1.07, 3.964, 17.698]]}, "notes_on_the_results": {"known_limit": "Where our DFT code holds a lanthanide's 4f shell in the core, it uses pslibrary's PAW files with an added f projector. That projector was set by agreement with VASP, so a repeat in VASP isn't wholly independent. "}, "run_times": ["melt and quench of 2 cells with the learned potential PET-MAD, 64 runs (164 atoms): 2,412 to 5,199 s each on 4 vCPUs (AMD EPYC, Intel Xeon).", "r²SCAN relaxation in our DFT code, 128 runs (164 atoms): 117 to 1,041 s each on 16 vCPUs (AMD EPYC, Intel Xeon).", "HSE06 single point in our DFT code, 4 runs (164 atoms): 493 to 879 s each on 16 vCPUs (AMD EPYC, Intel Xeon)."]}